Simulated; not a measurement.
{"formula": "Sr2CoTaO6", "space_group": "C2/m", "property": "refractive index and optical absorption", "method": {"name": "r²SCAN+U by independent particles, moved to HSE06's gap, without excitons, local fields, phonons or spin–orbit coupling", "program": "dft"}, "notes": ["The onsets share the error of HSE06's gap. In our tests on eight compounds of Cr, Fe, Co or Ni without moments, HSE06's gap was always wider than the measured one, by 0.5 to 2.3 eV, about as much as it lay above plain r²SCAN's.", "Coordinates of k are in the reciprocal axes of the conventional cell.", "The remaining notes are on the crystal's structure and ground state.", "In a compound of low-spin Fe, Co or Ni without moments, the gap in r²SCAN+U can be too wide as well as too narrow."], "caution": "Some of these results are doubtful; see the notes after them.", "structure": {"cell": {"a": 9.52, "b": 5.497, "c": 5.496, "beta": 125.26}, "sites": [["Sr", "4i", 0.25, 0, 0.75], ["Co", "2a", 0, 0, 0], ["Ta", "2d", 0, 0.5, 0.5], ["O", "4i", 0.2464, 0, 0.2436], ["O", "8j", 0.0014, 0.2464, 0.2479]], "relaxed_in": "r²SCAN+U (U = 2.3 eV on Co)", "starting_structure": "a calculated one from the Alexandria database"}, "values": {"refractive_index_at_long_wavelengths": 2.16, "electronic_permittivity": 4.66, "refractive_index_at_589_nm": 2.22, "abbe_number": 25, "onset_of_direct_absorption_at_1_per_μm_eV": 4.08, "onset_above_band_gap_eV": 0.11, "onset_of_direct_absorption_at_10_per_μm_eV": 4.46, "direct_absorption_at_589_nm_per_μm": 0, "efficiency_of_an_ideal_solar_cell_0.5_μm_thick_by_direct_absorption_percent": 0.0}, "ground_state": {"method": "r²SCAN+U", "program": "dft", "energy_above_hull_meV_per_atom": 0, "magnetic_order": "none"}, "notes_on_the_results": {"notes": ["The shift to HSE06's gap, of 1.37 eV, is probably set by d or f levels. It would then be false for the other transitions, and this spectrum far from the real one.", "Every transition is moved up by 1.37 eV, which makes the least direct gap 3.97 eV, as in HSE06. That is also its band gap.", "The transition across r²SCAN+U's least direct gap, at the zone-boundary point k = (0.5, 0.5, −0.5), is forbidden or nearly so: its Kane energy 2|p|²/m is under 0.01 eV. The first transition at that point whose mean Kane energy is 1 eV or more lies 0.94 eV higher.", "Up to 11 eV, the mean ε₂, smoothed by 0.1 eV, has peaks of 4.5 at 4.9 eV, 9.2 at 6.9 eV, 10 at 7.4 eV and 3.9 at 10.4 eV.", "If this gap lies between the filled and the empty d levels of Co, HSE06 may overstate it, since in pyrite it sets such levels over 1 eV farther apart than GW does (Zhang and Jiang, 2021, Front. Chem. 9, 747972). The onsets would then be too high, and the index too low.", "The remaining notes are on the crystal's structure and ground state.", "The crystal's structure is within 0.1 Å of space group Fm-3m.", "The crystal's relaxation began in space group C2 with 40 atoms in the primitive cell, and ended within 0.03 Å of the higher symmetry of space group C2/m."], "on_the_method": {"known_error": "In our test on pyrite, in which so large a shift was set by d levels, this method put the edge of absorption over 1 eV too high."}}, "run_times": {"this_property": ["HSE06 single point with band energies (10 atoms, 75 k-points, bands at 5 k-points): 8 s on 16 vCPUs (AMD EPYC).", "r²SCAN+U single point with independent-particle optics (10 atoms, 300 k-points, 150-point k-mesh for the optics, 91 bands, k·p interpolation between the k-points): 59 s on 4 vCPUs (Intel Xeon).", "r²SCAN+U single point with independent-particle optics (10 atoms, 300 k-points, 1 k-point for the optics, 36 empty bands): 27 s on 4 vCPUs (Intel Xeon).", "Together these used 7.9 vCPU-minutes."]}}